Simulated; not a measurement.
{"formula": "BiSbO4", "space_group": "C2/c", "property": "the optical frequencies, with the atoms that move in each", "method": {"name": "lattice dynamics at Γ, starting from the crystal as relaxed in r²SCAN+D4", "program": "our DFT code", "run_in": "r²SCAN+D4", "as_run": ["Our DFT code calculated the vibrations at Γ from displacements in r²SCAN+D4, for the relaxed crystal."], "in_general": "The harmonic frequencies at the zone centre of the primitive cell are calculated in the ground state's own method and magnetic order, for a metal or an insulator. They leave out the longitudinal shift, anharmonicity and the rest of the zone, so they can't show that a crystal is stable. Against 15 or more crystals' measurements, r²SCAN's and HSE06's highest frequency was typically 2 or 3% off, more if soft. Our DFT code gives the force constants, or VASP the forces on displaced atoms, from which our own scripts take them. The scripts impose the crystal's symmetry and the acoustic sum rule, and find the modes."}, "notes": ["Our DFT code calculated the vibrations at Γ from displacements in r²SCAN+D4, for the relaxed crystal."], "structure": {"cell": {"a": 12.02, "b": 4.905, "c": 5.472, "beta": 105.49}, "sites": [["Bi", "4e", 0, 0.2403, 0.25], ["Sb", "4c", 0.25, 0.25, 0], ["O", "8f", 0.096, 0.0929, 0.9619], ["O", "8f", 0.1877, 0.4536, 0.6762]], "relaxed_in": "r²SCAN+D4", "starting_structure": "a measured one from the Crystallography Open Database"}, "values": {"lowest_optical_vibration_at_Γ_in_cm⁻¹": 60, "highest_vibration_at_Γ_without_the_longitudinal_shift_in_cm⁻¹": 779}, "notes_on_the_results": {"notes": ["Optical vibrations at Γ in cm⁻¹, each with the element that has the largest share of its kinetic energy: 60 (99% Bi), 78 (44% Bi), 124 (46% Sb), 141 (59% Bi), 142 (99% Bi), 156 (42% O), 165 (62% O), 203 (66% O), 212 (82% Sb), 228 (99% O), 257 (99% O), 258 (80% O), 265 (77% O), 275 (79% Sb), 286 (68% Sb), 321 (99% O), 335 (91% O), 377 (89% O), 398 (99% O), 405 (82% O), 424 (100% O), 425 (58% O), 454 (100% O), 474 (100% O), 518 (93% O), 582 (100% O), 609 (100% O), 629 (95% O), 642 (93% O), 672 (95% O), 708 (95% O), 732 (100% O), 779 (100% O). In a polar crystal these are the transverse frequencies.", "Each element's frequency in cm⁻¹, if one of its atoms moved in every primitive cell, all in step, with the other atoms held, as a root mean square over sites and directions: Bi 125, Sb 270 and O 476. The root mean square of all the frequencies at Γ, with the three acoustic ones as zero, is 407 cm⁻¹."]}, "run_times": {"this_calculation": ["Our DFT code, r²SCAN+D4 finite-difference Γ-point phonons with their ground state (12 atoms, 60 k-points): 48 s on 16 vCPUs (Intel Xeon)."]}}